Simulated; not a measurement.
{"formula": "CdGeP2", "space_group": "I-42d", "property": "core-level binding energy in X-ray photoemission", "of": {"line": "Ge 3d5/2"}, "method": {"name": "HSE06 without the valence electrons' spin–orbit coupling, with a core electron taken out of one atom in a supercell of 64 atoms, and the valence electrons relaxed (ΔSCF)", "program": "dft", "known_error": "In our tests without moments, this calculation in HSE06 put 15 measured lines of elements past Ti too low by 0.4 to 2.8 eV, so only differences between one element's crystals should be set against measurements."}, "notes": ["The hole leaves the supercell charged. The DFT code adds 0.17 eV for its periodic images, with the electrons' permittivity of 10.8 to 10.9 that it gives in r²SCAN.", "Counted from the valence band's top, an energy tells as much of that top as of the atom's charge, and a spectrum that is counted from the Fermi level would lie higher.", "The energies are the calculation's own, with no measured line to set their scale. In the supercell, the DFT code's search for a lower state of the electrons was off. Satellites, vibrations and surfaces are left out.", "The remaining notes are on the crystal's structure and ground state.", "The gap in r²SCAN is typically 20 to 30% too narrow, by our tests."], "structure": {"cell": {"a": 5.76, "c": 10.828}, "sites": [["Cd", "4a", 0, 0, 0], ["Ge", "4b", 0, 0, 0.5], ["P", "8d", 0.2834, 0.25, 0.125]], "relaxed_in": "r²SCAN", "starting_structure": "a measured one from the Crystallography Open Database"}, "values": {"binding_energy_from_the_valence_band_top_eV": 29.29, "counted_from": "the valence band's top"}, "ground_state": {"method": "r²SCAN", "program": "dft", "energy_above_hull_meV_per_atom": 0, "magnetic_order": "none"}, "notes_on_the_results": {"notes": ["The same calculation in plain r²SCAN gives 30.33 eV. Part of that difference is the core's own, and alike in all of the element's crystals."]}, "run_times": {"this_property": ["HSE06 single point (8 atoms, 72 k-points): 19 s on 16 vCPUs (AMD EPYC).", "r²SCAN DFPT permittivity and Born charges with their ground state (8 atoms, 5×5×5 k-mesh, 8×8×8 non-uniform k-mesh for the field's response in a reduced basis): 91 s on 16 vCPUs (AMD EPYC).", "pydefect, image-charge correction: 4 s on 4 vCPUs (AMD EPYC).", "HSE06 ΔSCF core-level binding energy from a ground state and a spin-polarised core-hole run (64 atoms, 9 k-points): 24 min on 32 vCPUs (AMD EPYC).", "r²SCAN single point (8 atoms, 72 k-points): 8 s on 4 vCPUs (AMD EPYC).", "r²SCAN ΔSCF core-level binding energy from a ground state and a spin-polarised core-hole run (64 atoms, 9 k-points): 65 s on 16 vCPUs (AMD EPYC).", "Together these used 14 vCPU-hours."]}}